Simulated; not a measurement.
{"formula": "La2Mo2O9", "space_group": "P1", "property": "electronic permittivity and Born charges", "method": {"name": "HSE06 perturbation theory, with the ions held, on the structure from r²SCAN", "program": "dft", "known_error": "In our tests of HSE06 on 19 crystals without moments, the electronic permittivity was typically 2% from the measured one, and at worst 35% too low."}, "notes": ["The indices and the reflectance, at normal incidence, hold well below the gap and above the vibrations, and the polarisability is by Clausius and Mossotti's relation. A single permittivity is a mean over directions, and the single index and the reflectance follow from the mean electronic permittivity. The principal indices are listed lowest first, and the birefringence is their spread.", "Tensors have x along a and y in the plane of a and b, and a Born tensor is that of the atom at its site's listed position, with a row for each direction of the field. An element's sites are numbered in the structure's order.", "The structure's stability wasn't tested in HSE06.", "The remaining notes are on the crystal's structure and ground state.", "In a wide-gap oxide of Ti, V, Nb, Ta, Mo or W, the gap in r²SCAN is typically 0 to 15% below the measured edge of absorption, by our tests."], "caution": "Some of these results are doubtful; see the notes after them.", "values": {"electronic_permittivity": 4.1, "refractive_index": 2.02, "principal_refractive_indices": [1.967, 2.042, 2.065], "birefringence": 0.098, "reflectance_below_the_gap": 0.115, "electronic_polarisability_Å3_per_formula_unit": 22.5, "electronic_permittivity_tensor": [[4.25, -0.05, -0.01], [-0.05, 3.91, -0.1], [-0.01, -0.1, 4.13]], "born_charges_e": [{"site": "La1", "mean": 4.67, "tensor": [[4.98, 0.07, -0.35], [-0.28, 4.43, 0.41], [0.53, 0.42, 4.61]]}, {"site": "La2", "mean": 4.77, "tensor": [[4.7, 1.06, -0.32], [0.17, 4.78, -0.26], [-0.56, -0.83, 4.85]]}, {"site": "La3", "mean": 4.62, "tensor": [[5.1, -0.57, 0.38], [0.1, 4.66, -0.42], [-0.24, 0.05, 4.1]]}, {"site": "La4", "mean": 4.5, "tensor": [[4.68, -0.52, -0.21], [-0.41, 4.6, 0.4], [0.12, -0.14, 4.21]]}, {"site": "Mo1", "mean": 5.91, "tensor": [[6.26, -0.62, 0.8], [-0.29, 4.99, -0.96], [0.74, -1.11, 6.47]]}, {"site": "Mo2", "mean": 4.41, "tensor": [[4.6, -0.47, -0.18], [0.32, 4.14, -0.43], [-0.45, 0.17, 4.48]]}, {"site": "Mo3", "mean": 5.31, "tensor": [[5.69, 0.35, -0.59], [0.55, 4.9, -0.5], [-0.95, -0.58, 5.32]]}, {"site": "Mo4", "mean": 5.32, "tensor": [[5.89, -0.03, 0.61], [-0.7, 4.08, 0.45], [0.73, 0.77, 5.99]]}, {"site": "O1", "mean": -1.83, "tensor": [[-1.68, 0.21, 1.16], [0.15, -1.28, -0.43], [0.98, -0.56, -2.54]]}, {"site": "O2", "mean": -2.7, "tensor": [[-2.78, 0.66, -1.0], [0.4, -1.73, 0.56], [-1.07, 0.83, -3.6]]}, {"site": "O3", "mean": -1.97, "tensor": [[-0.91, -0.01, -0.07], [-0.17, -2.67, 1.13], [-0.09, 1.02, -2.31]]}, {"site": "O4", "mean": -2.35, "tensor": [[-3.07, 0.85, 0.77], [0.57, -1.18, 0.13], [0.47, 0.04, -2.8]]}, {"site": "O5", "mean": -2.36, "tensor": [[-2.45, -1.1, 1.4], [-1.23, -2.27, 1.11], [1.64, 1.19, -2.35]]}, {"site": "O6", "mean": -2.35, "tensor": [[-3.05, 1.03, -0.24], [0.89, -2.68, 0.85], [-0.3, 0.74, -1.32]]}, {"site": "O7", "mean": -1.91, "tensor": [[-3.59, 0.93, -0.84], [0.75, -1.05, 0.19], [-0.79, 0.15, -1.09]]}, {"site": "O8", "mean": -2.26, "tensor": [[-2.42, 0.21, -1.33], [0.13, -1.01, -0.31], [-1.26, -0.15, -3.34]]}, {"site": "O9", "mean": -1.99, "tensor": [[-1.04, 0.19, 0.64], [0.07, -2.73, -1.11], [0.61, -1.01, -2.22]]}, {"site": "O10", "mean": -2.15, "tensor": [[-2.19, 0.68, 0.02], [0.6, -2.81, -0.91], [-0.22, -0.98, -1.45]]}, {"site": "O11", "mean": -1.84, "tensor": [[-0.99, -0.38, 0.25], [-0.21, -2.37, 1.09], [0.38, 1.03, -2.17]]}, {"site": "O12", "mean": -1.94, "tensor": [[-2.51, -0.63, -1.03], [-0.65, -1.05, -0.18], [-0.96, -0.04, -2.26]]}, {"site": "O13", "mean": -2.73, "tensor": [[-2.88, -0.35, 0.27], [-0.01, -2.61, -0.03], [0.47, 0, -2.7]]}, {"site": "O14", "mean": -2.37, "tensor": [[-3.31, -1.18, 0.47], [-0.93, -2.2, 0.8], [0.71, 0.9, -1.61]]}, {"site": "O15", "mean": -2.32, "tensor": [[-3.42, -0.13, 1.1], [0.3, -1.25, -0.59], [1.18, -0.75, -2.3]]}, {"site": "O16", "mean": -2.57, "tensor": [[-2.63, 0.01, -1.51], [0.18, -1.56, 0.22], [-1.58, -0.15, -3.52]]}, {"site": "O17", "mean": -1.92, "tensor": [[-0.97, 0.36, -0.23], [0.48, -3.64, -0.63], [-0.17, -0.45, -1.15]]}, {"site": "O18", "mean": -1.94, "tensor": [[-2.01, -0.64, 0.04], [-0.76, -2.49, -0.58], [0.08, -0.57, -1.3]]}]}, "structure": {"cell": {"a": 7.049, "b": 7.21, "c": 7.323, "alpha": 93.56, "beta": 90.48, "gamma": 88.6}, "sites": [["La", "1a", 0, 0, 0], ["La", "1a", 0.2243, 0.4189, 0.3032], ["La", "1a", 0.5139, 0.2349, 0.8321], ["La", "1a", 0.744, 0.7601, 0.5812], ["Mo", "1a", 0.0463, 0.4173, 0.7728], ["Mo", "1a", 0.1914, 0.9126, 0.4744], ["Mo", "1a", 0.5294, 0.7876, 0.0215], ["Mo", "1a", 0.7017, 0.2966, 0.3609], ["O", "1a", 0.0478, 0.0057, 0.6553], ["O", "1a", 0.1965, 0.3296, 0.9676], ["O", "1a", 0.212, 0.0704, 0.3015], ["O", "1a", 0.2578, 0.3506, 0.6272], ["O", "1a", 0.3657, 0.681, 0.1657], ["O", "1a", 0.3533, 0.9614, 0.9479], ["O", "1a", 0.4094, 0.8444, 0.5642], ["O", "1a", 0.5364, 0.256, 0.1753], ["O", "1a", 0.5798, 0.5974, 0.8576], ["O", "1a", 0.5673, 0.4993, 0.4459], ["O", "1a", 0.6667, 0.1195, 0.5116], ["O", "1a", 0.7178, 0.8383, 0.1839], ["O", "1a", 0.7033, 0.9432, 0.8522], ["O", "1a", 0.8563, 0.2843, 0.8597], ["O", "1a", 0.9132, 0.2711, 0.2247], ["O", "1a", 0.9069, 0.4335, 0.5476], ["O", "1a", 1.02, 0.6583, 0.8346], ["O", "1a", 1.0519, 0.7246, 0.3853]], "relaxed_in": "r²SCAN", "starting_structure": "a calculated one from the Materials Project"}, "ground_state": {"method": "r²SCAN", "program": "dft", "energy_above_hull_meV_per_atom": 18, "magnetic_order": "none"}, "notes_on_the_results": {"notes": ["Those differ slightly, which adds to the error of any difference between the runs, and can by itself fail a check.", "The field's k-mesh was a little too coarse. So HSE06's response is corrected by two thirds of the change that r²SCAN shows from that mesh to a converged one, since HSE06's electronic permittivity changed by about that share in our tests. Uncorrected, the mean electronic permittivity is 4.06.", "The remaining notes are on the crystal's structure and ground state.", "The crystal's relaxation moved far from the starting structure.", "Another structure of this formula, one built by analogy in space group P-1, lies 18 meV per atom below the crystal."]}, "run_times": {"this_property": ["HSE06 single point (26 atoms, 8 k-points): 27 s on 16 vCPUs (Intel Xeon).", "HSE06 DFPT permittivity and Born charges with their ground state (26 atoms, 8 k-points): 18 min on 16 vCPUs (Intel Xeon).", "r²SCAN DFPT permittivity and Born charges with their ground state (26 atoms, 8 k-points): 1.9 min on 16 vCPUs (Intel Xeon).", "r²SCAN DFPT permittivity and Born charges with their ground state (26 atoms, 36 k-points, further k-points of its own for the field's response): 47 s on 16 vCPUs (Intel Xeon).", "Together these used 5.7 vCPU-hours."]}}